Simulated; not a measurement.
{"formula": "Ta2IrSe6", "space_group": "C2/m", "property": "relaxed structure and formation energy", "method": {"name": "r²SCAN+rVV10", "program": "dft", "known_error": "On layered crystals in our tests, it missed measured formation enthalpies by 0.08 eV per atom and volumes by 1.9% on average. Its competing phases and elements may have used any of our builds. Put on one zero, their energies agreed within 0.13 meV per atom in nine of ten, but about one magnetic run in fifty ended in another state."}, "notes": ["A learned potential took the relaxation's first steps, and DFT finished it. No distortion of lower symmetry was looked for, except any that an order of spins or orbitals brings, so the crystal may be unstable against one.", "The values with spin–orbit coupling rest on a further run, with no atom moved. All the others leave it out.", "The hull is built from a list of measured and predicted phases of these elements, in the same method. Most of those were relaxed by a learned potential and then loosely by DFT, which in a few left the potential's cell as it was.", "In our tests the cohesive energies of 22 transition metals missed by 0.4 eV per atom on average, and a compound carries its elements' errors in proportion.", "The states at the Fermi level are averaged over about 0.1 eV.", "A label such as Se1 counts that element's sites, in the structure's order.", "The formation energy is relative to fcc Ir, bcc Ta and trigonal Se.", "Our list of phases has no other structure of this formula, so none was compared."], "structure": {"cell": {"a": 15.902, "b": 3.538, "c": 7.618, "beta": 110.3}, "sites": [["Ir", "2a", 0, 0, 0], ["Ta", "4i", 0.3501, 0, 0.6974], ["Se", "4i", 0.1674, 0, 0.5639], ["Se", "4i", 0.1697, 0, 0.0761], ["Se", "4i", 0.4858, 0, 0.2267]], "relaxed_in": "r²SCAN+rVV10", "before_relaxation": {"source": "a calculated one from the Alexandria database", "space_group": "C2/m", "cell": {"a": 16.46, "b": 3.56, "c": 8.206, "beta": 114.1}, "sites": [["Ir", "2a", 0, 0, 0], ["Ta", "4i", 0.3506, 0, 0.7], ["Se", "4i", 0.1683, 0, 0.5489], ["Se", "4i", 0.1699, 0, 0.0911], ["Se", "4i", 0.4855, 0, 0.2102]]}}, "values": {"formation_energy_eV_per_atom": -0.735, "energy_above_hull_meV_per_atom": 76, "cohesive_energy_eV_per_atom": 5.23, "band_gap_eV": 0.0, "states_at_fermi_level_per_eV_per_atom": 0.17, "unenhanced_sommerfeld_coefficient_mJ_per_K2_per_mol_of_atoms": 0.4, "density_g_per_cm3": 8.49, "volume_Å3_per_atom": 22.33, "magnetic_order": "none", "formation_energy_with_spin_orbit_eV_per_atom": -0.729, "band_gap_with_spin_orbit_eV": 0.0, "states_at_fermi_level_with_spin_orbit_per_eV_per_atom": 0.17, "dimensions_of_bonding": 2, "is_polar": false, "nearest_neighbours_Å": {"Ta–Se": 2.47, "Ir–Se": 2.54}, "neighbours": {"Ir": "6 Se (4 at 2.54 and 2 at 2.56 Å) and 4 Ta at 3.21 Å [IrSe₆ octahedron, angles 80 to 100°]", "Ta": "6 Se at 2.47 to 2.73 Å and 2 Ir at 3.21 Å [TaSe₆ octahedron, uneven bonds, angles 84 to 102°]", "Se1": "3 Ta (2 at 2.60 and 1 at 2.73 Å)", "Se2": "1 Ir at 2.56 Å and 2 Ta at 2.57 Å", "Se3": "1 Ta at 2.47 Å and 2 Ir at 2.54 Å"}, "shortest_distances_of_other_pairs_Å": {"Ir–Ir": 3.54, "Ta–Ta": 3.54}, "lowest_mixture_of_other_formulas": [{"formula": "TaIrSe4", "space_group": "Pmn2_1", "share_of_atoms": 0.667, "formation_energy_eV_per_atom": -0.748, "structure_is_by_analogy": true}, {"formula": "TaSe2", "space_group": "P6_3/mmc", "share_of_atoms": 0.333, "formation_energy_eV_per_atom": -0.938, "structure_is_from": "the Materials Project"}], "energy_above_that_mixture_meV_per_atom": 76}, "notes_on_the_results": {"notes": ["Through its 6 Se, Ir shares edges with 2 Ir and 4 Ta. Through its 6 Se, Ta shares edges with 2 Ir and 4 Ta.", "The strongest bonds, judged by their lengths, form layers, and the shortest contact between those is Se–Se at 3.61 Å.", "No lower state came from starting with parallel spins."]}, "run_times": {"relaxation_and_ground_state": ["The learned potential PET-MAD, first guess at the structure, which DFT may not use (9 atoms): 11 s on 4 vCPUs (AMD EPYC).", "r²SCAN+rVV10 single point, 2 runs (9 atoms): 13 s (160 k-points, light settings) and 16 s (60 k-points, spin-polarised) on 4 vCPUs (AMD EPYC).", "r²SCAN+rVV10 single point, 2 runs (9 atoms, 160 k-points, spin-polarised, light settings): 8 s each on 16 vCPUs.", "r²SCAN+rVV10 relaxation, 2 runs (9 atoms): 20 s (192 k-points, 8 steps) and 28 s (525 k-points, 5 steps) on 16 vCPUs (AMD EPYC).", "r²SCAN+rVV10 single point with band energies (9 atoms, 225 k-points, bands at 386 k-points): 15 s on 16 vCPUs (AMD EPYC).", "r²SCAN+rVV10 single point with density of states (9 atoms, 96 k-points, 768-point k-mesh for the density of states): 16 s on 16 vCPUs (AMD EPYC).", "r²SCAN+rVV10+SOC single point with density of states (9 atoms, 96 k-points, 768-point k-mesh for the density of states): 39 s on 16 vCPUs (AMD EPYC).", "Together these used 38 vCPU-minutes."]}}